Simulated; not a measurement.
{"formula": "ZrCrIn5", "space_group": "P4/mmm", "property": "plasma frequency and Fermi velocity", "method": {"name": "r²SCAN", "program": "The DFT code and BoltzTraP2 26.3.1", "known_error": "In our tests on 28 metals, its plasma frequencies missed the measured ones by 13% in the median and were mostly too high, most of all in the magnets Fe and FeSn, at 1.7 and 2.6 times the measured."}, "notes": ["BoltzTraP2 interpolated the bands from 1144 irreducible k-points. The sums over the Fermi surface are at 300 K, without spin–orbit coupling. The plasma frequency is Drude's, unscreened. All electrons are taken to have one mean free path λ, which isn't calculated. Correlations that make electrons heavier are left out.", "These are the figures of the magnetic order that is given, and can change much with that order.", "The remaining notes are on the crystal's structure and ground state.", "r²SCAN puts the magnetic metals Cr, Fe and Co too low in energy beside many of their compounds, so one that has been made can seem unstable, most of all where that element is among its competing phases.", "r²SCAN can give a metal moments that are too large, or that the real one lacks, and can choose the wrong order."], "structure": {"cell": {"a": 4.51, "c": 7.716}, "sites": [["Zr", "1a", 0, 0, 0], ["Cr", "1b", 0, 0, 0.5], ["In", "1c", 0.5, 0.5, 0], ["In", "4i", 0, 0.5, 0.2903]], "relaxed_in": "r²SCAN", "starting_structure": "a guess, made by putting other elements into a known structure and scaling its cell"}, "values": {"plasma_frequency_eV": 4.04, "rms_fermi_velocity_1e5_m_per_s": 5.97, "resistivity_times_mean_free_path_1e-16_ohm_m2": 20.9, "lowest_plasma_frequency_eV": 1.91, "highest_plasma_frequency_eV": 4.76, "resistivity_times_mean_free_path_along_best_axis_1e-16_ohm_m2": 16.0, "resistivity_times_mean_free_path_along_worst_axis_1e-16_ohm_m2": 53.1}, "ground_state": {"method": "r²SCAN", "program": "dft", "energy_above_hull_meV_per_atom": 77, "magnetic_order": "antiferromagnetic"}, "notes_on_the_results": {"notes": ["The plasma frequency is 4.76 eV in the ab plane and 1.91 along c, with a root mean square of 4.04. On their own k-mesh, these sums have 0.39 states per eV and atom at the Fermi level.", "The resistivity times λ is 16.0 × 10⁻¹⁶ Ω m² in the ab plane and 53.1 along c, with a harmonic mean of 20.9."]}, "run_times": {"this_property": ["r²SCAN single point with band energies, 10 runs (14 atoms, 288 k-points, spin-polarised): from 23 s (bands at 40 k-points) to 86 s (bands at 320 k-points) on 16 vCPUs (AMD EPYC), summing to 10 min.", "BoltzTraP2, band interpolation and Boltzmann transport, 5 runs (14 atoms, 16 bands): from 6 s (40 irreducible k-points) to 17 s (1,144 irreducible k-points) on 4 vCPUs (Intel Xeon), summing to 48 s.", "Together these used 2.8 vCPU-hours."]}}